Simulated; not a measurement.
{"formula": "FeIrSi", "space_group": "Pnma", "property": "magnetic ordering temperature, exchange couplings and magnons", "method": {"name": "r²SCAN linear response, with a classical Monte Carlo", "program": "The DFT code and UppASD 6.0.2"}, "notes": ["The spins are turned slightly, with all the electrons free to relax, and the energy is mapped on E = −Σ J e·e over pairs of unit vectors, so a positive J favours parallel spins.", "The Curie–Weiss temperature is much rougher than an ordering temperature, and can have the wrong sign where couplings compete.", "A coupling's neighbours are the number of such pairs that an atom of its first site has, on average.", "The values leave out spin–orbit coupling.", "The remaining notes are on the crystal's structure and ground state.", "r²SCAN puts the magnetic metals Cr, Fe and Co too low in energy beside many of their compounds, so one that has been made can seem unstable, most of all where that element is among its competing phases.", "r²SCAN can give a metal moments that are too large, or that the real one lacks, and can choose the wrong order."], "structure": {"cell": {"a": 5.024, "b": 3.915, "c": 7.728}, "sites": [["Fe", "4c", 0.0467, 0.25, 0.2322], ["Ir", "4c", 0.193, 0.25, 0.562], ["Si", "4c", 0.1957, 0.25, 0.888]], "relaxed_in": "r²SCAN", "starting_structure": "a calculated one from the Alexandria database"}, "values": {"curie_temperature_K": 702, "mean_field_temperature_K": 1340, "curie_weiss_temperature_K": 1340, "model_keeps_the_order": true, "magnon_bandwidth_meV": 475, "spin_wave_stiffness_meV_Å2": 286, "exchange_stiffness_pJ_per_m": 8.3, "mean_spins_with_what_they_induce_μB": {"Fe": 2.77}, "chief_couplings": [{"pair": "Fe–Fe", "distance_Å": 2.53, "neighbours": 2, "J_meV": 135.6}, {"pair": "Fe–Fe", "distance_Å": 3.92, "neighbours": 2, "J_meV": -12.8}, {"pair": "Fe–Fe", "distance_Å": 4.12, "neighbours": 2, "J_meV": 2.1}, {"pair": "Fe–Fe", "distance_Å": 4.6, "neighbours": 2, "J_meV": 30.9}, {"pair": "Fe–Fe", "distance_Å": 4.66, "neighbours": 4, "J_meV": -1.8}, {"pair": "Fe–Fe", "distance_Å": 4.79, "neighbours": 4, "J_meV": 8.3}, {"pair": "Fe–Fe", "distance_Å": 5.26, "neighbours": 4, "J_meV": 3.6}]}, "ground_state": {"method": "r²SCAN", "program": "dft", "energy_above_hull_meV_per_atom": 101, "magnetic_order": "ferromagnetic"}, "notes_on_the_results": {"notes": ["In this calculation it is a metal. The moment on Ir (0.15 μB) counts as induced, and not as a spin. Induced moments are by Hirshfeld's partitioning.", "All of one atom's couplings add up to: Fe +347 meV. The model fades them out between 12 and 24 Å, and each sum is of the faded ones, though the chief couplings are given whole.", "In the model this order is stable against every small turn, so no spiral, canting or other order lies lower.", "The magnons are from linear spin-wave theory without anisotropy. Their stiffness is the geometric mean of three principal values that run from 130 to 480 meV Å². The higher magnons would be broadened by the electrons' spin flips.", "The response is on a k-mesh of 832 points, with a smearing of 0.1 eV.", "A metal's distant couplings converge slowly. In our test on 142 metals of up to 16 atoms, by the force theorem, a k-mesh 1.5 times as fine, with the couplings faded out by 36 Å, changed the mean-field temperature by a median 1%. It changed those stiffnesses and magnon speeds that we would give as values by a median 3%, and one in ten by over 14%, and it reversed the order's stability against small turns in 9 of the metals.", "The remaining notes are on the crystal's structure and ground state.", "Another structure of this formula, one built by analogy with a form of MnIrSi, in space group Pnma too but with its atoms arranged differently, lies 29 meV per atom below the crystal."]}, "run_times": {"this_property": ["r²SCAN single point (12 atoms, 108 k-points, spin-polarised, light settings): 14 s on 4 vCPUs (Intel Xeon).", "r²SCAN single point with exchange couplings (12 atoms, 832 k-points, spin-polarised): 6.2 min on 16 vCPUs (Intel Xeon).", "UppASD, classical Heisenberg Monte Carlo temperature scan with the model's ground state and spin waves (4 spins and 3,032 couplings per cell, supercells of some thousands of spins): 7.1 min on 4 vCPUs (AMD EPYC).", "Together these used 2.1 vCPU-hours."]}}